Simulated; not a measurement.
{"formula": "Li4Pt3Si", "space_group": "R32", "property": "plasma frequency and Fermi velocity", "method": {"name": "r²SCAN", "program": "The DFT code and BoltzTraP2 26.3.1", "known_error": "In our tests on 28 metals, its plasma frequencies missed the measured ones by 13% in the median and were mostly too high, most of all in the magnets Fe and FeSn, at 1.7 and 2.6 times the measured."}, "notes": ["BoltzTraP2 interpolated the bands from 264 irreducible k-points. The sums over the Fermi surface are at 300 K, without spin–orbit coupling. The plasma frequency is Drude's, unscreened. All electrons are taken to have one mean free path λ, which isn't calculated. Correlations that make electrons heavier are left out."], "values": {"plasma_frequency_eV": 3.07, "rms_fermi_velocity_1e5_m_per_s": 4.26, "resistivity_times_mean_free_path_1e-16_ohm_m2": 25.7, "lowest_plasma_frequency_eV": 3.06, "highest_plasma_frequency_eV": 3.09, "resistivity_times_mean_free_path_along_best_axis_1e-16_ohm_m2": 23.8, "resistivity_times_mean_free_path_along_worst_axis_1e-16_ohm_m2": 26.8}, "structure": {"cell": {"a": 6.939, "c": 16.32}, "sites": [["Li", "6c", 0, 0, 0.2257], ["Li", "18f", 0.022, 0.2613, 0.9186], ["Pt", "9d", 0.6081, 0, 0], ["Pt", "9e", 0.7387, 0, 0.5], ["Si", "6c", 0, 0, 0.3979]], "relaxed_in": "r²SCAN", "starting_structure": "a calculated one from the Materials Project"}, "ground_state": {"method": "r²SCAN", "program": "dft", "energy_above_hull_meV_per_atom": 0, "magnetic_order": "none"}, "notes_on_the_results": {"notes": ["The plasma frequency is 3.06 eV in the ab plane and 3.09 along c, with a root mean square of 3.07. On their own k-mesh, these sums have 0.28 states per eV and atom at the Fermi level.", "The resistivity times λ is 26.8 × 10⁻¹⁶ Ω m² in the ab plane and 23.8 along c, with a harmonic mean of 25.7."]}, "run_times": {"this_property": ["r²SCAN single point with band energies, 5 runs (16 atoms, 6×6×6 k-mesh): from 12 s (bands at 44 k-points) to 44 s (bands at 320 k-points) on 16 vCPUs (AMD EPYC), summing to 2.2 min.", "BoltzTraP2, band interpolation and Boltzmann transport, 3 runs (16 atoms, 4 bands): from 3 s (44 irreducible k-points) to 5 s (264 irreducible k-points) on 4 vCPUs (AMD EPYC), summing to 13 s.", "Together these used 36 vCPU-minutes."]}}